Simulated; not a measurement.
{"material": "amorphous SiO₂/largely crystalline HfO₂ with an oxide layer of 50% Al and 50% Bi", "family": "dipole layers between amorphous silica and largely crystalline hafnia", "design": {"dopant": "Bi", "codopant": "Al", "share": 50}, "added_cations_1e14_per_cm2": {"Al": 3.63, "Bi": 3.63}, "method": "Learned potentials made this structure. NEP89 quenched the two films, and PET-MAD relaxed them, and then, with every mass set to 25 u, melted the middle of the stack at 5000 K, held it at 3200 K for 4.5 ps, cooled it to 1400 K in 9 ps and then to 100 K, and relaxed it. r²SCAN at 500 eV (PAW, Γ point, dipole correction) then relaxed it for up to 12 steps, towards 0.12 eV/Å. Atoms tagged 0 stayed where the potentials put them, and those tagged 2 moved as one body. The undoped stacks' and crystalline oxides' values were calculated beforehand in the DFT code, with the same PAW files. A threshold shift is the vacuum step of a blank, which is the same stack with a layer of HfO₂, less this stack's.", "check_against_measurements": "This method missed its check: for six elements, differences between mean shifts were 0.32 V off, where 0.25 was allowed and predicting no change gives 0.44. That supports a large change's direction, and not its size. The other quantities are unchecked. Measured with Al alone, in other stacks: +40 mV for each 10¹⁴/cm² (Suarez-Segovia et al., IEEE Electron Device Letters), and +0.12 V for 0.56 nm of its oxide (Zheng et al., IEEE Transactions on Electron Devices, 2022). No measured shift was compared for Bi.", "limits": "There is no silicon channel, gate metal or fixed charge, and the layer was put at the interface by hand. The potentials have no explicit long-range electrostatics. PET-MAD's energies favour large dipoles more than r²SCAN's do, so it probably exaggerates differences between layers. The slab's free faces can set its gap. The melt's height is fixed by an assumed volume for each oxide, which the added thickness mostly repeats.", "note": "This is one small glass. Its step scatters from glass to glass by 0.6 to 1.2 V, depending on the layer, so only the mean of many is a prediction. A state's shares are as the DFT code divides it among the atoms, and another division would give other shares.", "zero_of_the_shifts": "The blank only adds HfO₂ to HfO₂, which should shift nothing, yet its vacuum step lies 0.26 ± 0.05 V from that of the stack with no layer, for an unknown cause. So the zero of these shifts is unsure by about that much, and those from the blank were mostly more negative than the measured ones.", "threshold_shift_of_all_cells_V": {"mean": -0.333, "standard_error": 0.073, "cells": 126, "mean_from_the_stack_with_no_layer": -0.07}, "r2SCAN": {"vacuum_step_hafnia_less_silica_eV": -0.404, "slab_gap_eV": 3.353, "highest_filled_state_shares": {"O": 0.84, "Si": 0.0, "Hf": 0.02, "Al": 0.01, "Bi": 0.13}, "lowest_empty_state_shares": {"O": 0.45, "Si": 0.01, "Hf": 0.05, "Al": 0.01, "Bi": 0.48}, "threshold_shift_V": -0.572, "largest_force_left_eV_per_angstrom": 0.087, "dopants": {"Al": {"effective_coordination_number": 4.42, "oxygen_bond_angstrom": 1.824, "share_of_its_oxygens_on_Si": 0.13, "share_of_its_oxygens_on_Hf": 0.6}, "Bi": {"effective_coordination_number": 3.28, "oxygen_bond_angstrom": 2.144, "share_of_its_oxygens_on_Si": 0.0, "share_of_its_oxygens_on_Hf": 0.73}}, "Si_O_Si_bridges": 47, "oxygens_on_one_Si": 2, "O_O_bonds": 0}, "structure_from_the_learned_potentials": {"cell_angstrom": [10.5, 10.5, 29.0], "elements": "O O O O O O Si O Si Si Si O O O O O Si Si Si O O O O O O Si Si Si O O O Si O O O O Si O O O O Si O O O O Si Si O O Si Si O O Si O O O O O Si Si Si Si O O O Si O O O Si O O Hf O O Hf O Hf O O O Hf O Hf O O O O Hf O Hf Hf Hf Hf O O O O O O Hf O O O Hf O Hf O O O O Hf O O Hf Hf O O O Hf O O Hf O Hf O O O Hf Hf O O O Hf Hf O O O O Hf O O O Al O Bi O O O O Bi Bi O O Bi Al Al O O O O Al", "tags": "10111001101101000101001001100010000101111001000010001111001111100101010121112212222122111221211121121122211112112222121221122112211122122111222111111111111111111111", "positions_angstrom": [[7.74, 2.695, 9.69], [5.072, 6.774, 6.459], [5.834, 5.796, 9.77], [7.964, 4.537, 11.646], [1.034, 8.295, 11.948], [7.881, 7.636, 6.121], [1.552, 8.604, 6.464], [5.934, 8.217, 10.866], [4.212, 5.625, 9.746], [4.148, 9.952, 6.296], [8.144, 0.325, 11.847], [3.699, 7.056, 10.43], [2.979, 3.093, 6.366], [3.679, 1.953, 12.346], [3.766, 5.393, 8.188], [9.77, 1.144, 8.553], [4.413, 2.364, 6.597], [4.488, 8.008, 11.569], [8.202, 1.289, 8.957], [3.812, 4.267, 10.591], [1.189, 4.68, 7.948], [5.832, 3.13, 6.289], [1.713, 0.317, 12.086], [2.469, 7.542, 7.328], [9.342, 5.638, 5.4], [0.981, 6.723, 11.569], [3.305, 0.442, 11.778], [9.357, 4.074, 5.847], [6.7, 7.83, 8.313], [0.802, 9.751, 7.328], [1.105, 6.509, 9.946], [0.252, 5.694, 8.809], [4.373, 0.968, 5.749], [9.897, 6.681, 7.808], [2.63, 5.498, 5.865], [8.126, 6.894, 10.374], [3.447, 0.871, 8.75], [8.271, 1.946, 12.1], [0.624, 9.847, 9.898], [5.899, 3.044, 11.671], [10.018, 6.15, 12.011], [7.42, 2.819, 6.569], [1.883, 1.278, 8.567], [4.756, 8.372, 16.448], [0.444, 3.66, 5.759], [4.423, 2.023, 8.186], [1.805, 4.212, 6.491], [0.62, 0.262, 8.567], [7.11, 10.277, 12.934], [3.784, 10.035, 7.889], [9.432, 7.019, 6.268], [6.34, 7.835, 6.736], [4.1, 4.397, 13.165], [9.691, 4.87, 9.716], [6.656, 7.211, 9.805], [2.084, 5.951, 12.461], [8.34, 2.939, 5.161], [7.462, 1.465, 7.502], [3.93, 9.455, 12.113], [3.782, 0.588, 10.259], [4.342, 3.393, 11.875], [8.925, 5.603, 10.942], [3.418, 5.911, 13.395], [3.541, 6.37, 6.914], [8.438, 3.956, 7.245], [7.864, 0.196, 10.169], [2.795, 9.296, 5.591], [7.47, 3.055, 11.244], [5.598, 9.187, 6.171], [9.634, 10.168, 12.086], [0.24, 7.899, 5.725], [0.583, 9.784, 11.505], [7.836, 3.03, 21.821], [1.218, 1.328, 19.468], [2.291, 6.519, 19.699], [6.127, 6.592, 18.124], [7.835, 10.031, 21.821], [3.997, 1.276, 22.318], [9.939, 4.236, 16.435], [1.332, 6.525, 23.413], [7.879, 1.278, 23.778], [10.364, 6.527, 22.019], [10.363, 3.027, 22.021], [7.698, 2.963, 19.742], [2.626, 4.776, 23.789], [1.332, 3.025, 23.414], [8.825, 6.539, 18.091], [3.711, 1.182, 20.182], [9.028, 1.222, 20.224], [7.879, 4.778, 23.776], [6.586, 3.025, 23.408], [3.758, 8.307, 20.019], [9.249, 4.776, 22.305], [2.465, 3.046, 19.677], [4.887, 4.92, 18.247], [7.709, 9.988, 19.751], [0.186, 1.276, 23.834], [1.206, 4.722, 20.0], [7.386, 4.069, 15.476], [5.44, 1.275, 23.839], [6.471, 1.299, 20.136], [1.557, 3.588, 17.895], [1.332, 10.025, 23.414], [0.185, 4.777, 23.835], [2.586, 6.529, 21.832], [7.524, 8.905, 15.408], [10.314, 4.805, 18.4], [8.965, 4.82, 20.112], [5.204, 1.25, 18.619], [10.362, 10.026, 22.022], [9.29, 2.867, 18.474], [0.892, 6.518, 18.218], [5.11, 10.026, 22.026], [6.586, 6.525, 23.407], [2.627, 1.279, 23.79], [5.439, 8.275, 23.839], [5.136, 8.363, 18.458], [9.249, 1.276, 22.306], [1.237, 8.336, 19.97], [2.584, 3.03, 21.83], [7.837, 6.53, 21.821], [7.542, 6.461, 19.679], [3.818, 10.219, 18.036], [2.627, 8.278, 23.788], [3.999, 8.276, 22.316], [9.004, 8.216, 20.144], [10.272, 8.258, 18.48], [5.439, 4.776, 23.839], [7.878, 8.277, 23.775], [10.095, 8.099, 16.38], [2.366, 10.046, 19.567], [8.449, 2.72, 16.47], [0.185, 8.275, 23.836], [5.11, 3.026, 22.026], [4.106, 2.958, 18.446], [6.586, 10.025, 23.408], [9.25, 8.276, 22.305], [2.534, 8.793, 15.652], [6.326, 10.03, 18.244], [6.535, 8.24, 19.994], [5.111, 6.525, 22.024], [3.997, 4.775, 22.317], [2.584, 10.032, 21.831], [3.73, 4.927, 20.057], [6.466, 4.604, 19.589], [3.373, 7.301, 16.181], [3.504, 6.569, 17.901], [1.401, 2.837, 15.974], [1.165, 9.68, 17.865], [9.189, 10.119, 18.358], [5.234, 0.36, 15.365], [3.107, 6.122, 14.937], [8.346, 7.117, 15.82], [5.639, 3.065, 15.028], [2.519, 0.894, 15.907], [4.78, 4.368, 16.364], [0.744, 9.957, 15.732], [6.869, 10.389, 14.744], [10.112, 1.179, 18.65], [10.378, 1.494, 16.74], [7.769, 1.331, 15.268], [4.486, 7.032, 12.871], [6.812, 2.45, 17.824], [3.836, 10.048, 16.112]]}, "structure_after_r2SCAN": {"cell_angstrom": [10.5, 10.5, 29.0], "elements": "O O O O O O Si O Si Si Si O O O O O Si Si Si O O O O O O Si Si Si O O O Si O O O O Si O O O O Si O O O O Si Si O O Si Si O O Si O O O O O Si Si Si Si O O O Si O O O Si O O Hf O O Hf O Hf O O O Hf O Hf O O O O Hf O Hf Hf Hf Hf O O O O O O Hf O O O Hf O Hf O O O O Hf O O Hf Hf O O O Hf O O Hf O Hf O O O Hf Hf O O O Hf Hf O O O O Hf O O O Al O Bi O O O O Bi Bi O O Bi Al Al O O O O Al", "tags": "10111001101101000101001001100010000101111001000010001111001111100101010121112212222122111221211121121122211112112222121221122112211122122111222111111111111111111111", "positions_angstrom": [[7.804, 2.712, 9.655], [5.072, 6.774, 6.459], [5.863, 5.754, 9.744], [7.987, 4.507, 11.651], [1.059, 8.258, 11.94], [7.881, 7.636, 6.121], [1.552, 8.604, 6.464], [5.963, 8.175, 10.854], [4.241, 5.58, 9.732], [4.148, 9.952, 6.296], [8.18, 0.28, 11.798], [3.726, 7.007, 10.414], [2.979, 3.093, 6.366], [3.738, 1.878, 12.289], [3.766, 5.393, 8.188], [9.77, 1.144, 8.553], [4.413, 2.364, 6.597], [4.526, 7.94, 11.56], [8.202, 1.289, 8.957], [3.832, 4.186, 10.499], [1.189, 4.68, 7.948], [5.832, 3.13, 6.289], [1.758, 0.264, 12.052], [2.469, 7.542, 7.328], [9.342, 5.638, 5.4], [1.014, 6.685, 11.562], [3.352, 0.369, 11.757], [9.357, 4.074, 5.847], [6.7, 7.83, 8.313], [0.802, 9.751, 7.328], [1.116, 6.503, 9.935], [0.252, 5.694, 8.809], [4.373, 0.968, 5.749], [9.897, 6.681, 7.808], [2.63, 5.498, 5.865], [8.149, 6.86, 10.36], [3.447, 0.871, 8.75], [8.271, 1.905, 12.06], [0.665, 9.808, 9.866], [5.928, 2.974, 11.538], [10.048, 6.117, 12.007], [7.42, 2.819, 6.569], [1.883, 1.278, 8.567], [5.374, 8.166, 15.978], [0.444, 3.66, 5.759], [4.423, 2.023, 8.186], [1.805, 4.212, 6.491], [0.62, 0.262, 8.567], [7.18, 10.162, 12.865], [3.784, 10.035, 7.889], [9.432, 7.019, 6.268], [6.34, 7.835, 6.736], [4.159, 4.298, 13.04], [9.71, 4.849, 9.714], [6.676, 7.175, 9.793], [2.124, 5.893, 12.424], [8.34, 2.939, 5.161], [7.462, 1.465, 7.502], [3.963, 9.384, 12.1], [3.805, 0.514, 10.234], [4.376, 3.31, 11.779], [8.946, 5.576, 10.944], [3.491, 5.776, 13.316], [3.541, 6.37, 6.914], [8.438, 3.956, 7.245], [7.854, 0.183, 10.132], [2.795, 9.296, 5.591], [7.508, 3.034, 11.203], [5.598, 9.187, 6.171], [9.68, 10.159, 12.01], [0.24, 7.899, 5.725], [0.622, 9.743, 11.47], [8.584, 2.786, 21.316], [1.946, 1.11, 18.996], [3.01, 6.285, 19.244], [6.886, 6.364, 17.615], [8.584, 9.787, 21.316], [4.746, 1.032, 21.813], [10.717, 4.002, 15.941], [2.08, 6.281, 22.908], [8.628, 1.034, 23.273], [11.112, 6.283, 21.514], [11.112, 2.783, 21.516], [8.417, 2.726, 19.244], [3.375, 4.532, 23.284], [2.081, 2.781, 22.908], [9.564, 6.268, 17.586], [4.464, 0.969, 19.659], [9.763, 0.991, 19.724], [8.628, 4.533, 23.271], [7.335, 2.78, 22.902], [4.492, 8.066, 19.573], [9.998, 4.532, 21.8], [3.24, 2.799, 19.172], [5.632, 4.702, 17.784], [8.426, 9.754, 19.249], [0.934, 1.031, 23.329], [1.941, 4.483, 19.516], [8.17, 3.787, 14.902], [6.188, 1.03, 23.334], [7.207, 1.07, 19.53], [2.321, 3.373, 17.41], [2.081, 9.78, 22.909], [0.934, 4.533, 23.33], [3.334, 6.285, 21.327], [8.118, 8.605, 15.101], [11.072, 4.578, 17.926], [9.706, 4.588, 19.616], [5.94, 0.994, 17.981], [11.11, 9.781, 21.517], [10.018, 2.643, 17.986], [1.636, 6.296, 17.73], [5.859, 9.781, 21.521], [7.335, 6.28, 22.902], [3.375, 1.035, 23.285], [6.188, 8.03, 23.334], [5.853, 8.098, 18.003], [9.998, 1.032, 21.801], [1.959, 8.098, 19.489], [3.333, 2.786, 21.325], [8.585, 6.285, 21.315], [8.288, 6.225, 19.191], [4.483, 9.95, 17.613], [3.376, 8.034, 23.282], [4.747, 8.031, 21.811], [9.734, 7.966, 19.626], [11.005, 8.027, 17.986], [6.188, 4.531, 23.333], [8.627, 8.033, 23.27], [10.769, 7.878, 15.895], [3.076, 9.826, 19.126], [9.216, 2.484, 15.986], [0.934, 8.03, 23.33], [5.859, 2.781, 21.521], [4.858, 2.727, 17.882], [7.335, 9.78, 22.903], [9.998, 8.031, 21.8], [3.16, 8.607, 15.23], [7.048, 9.741, 17.756], [7.26, 7.986, 19.518], [5.859, 6.28, 21.519], [4.746, 4.531, 21.812], [3.333, 9.787, 21.326], [4.469, 4.66, 19.565], [7.201, 4.376, 19.106], [3.932, 7.129, 15.858], [4.26, 6.377, 17.511], [2.13, 2.684, 15.478], [1.851, 9.488, 17.4], [9.9, 9.906, 17.86], [5.945, 0.342, 15.5], [3.259, 5.87, 14.874], [9.038, 6.827, 15.383], [6.363, 2.84, 14.673], [3.19, 0.671, 15.374], [5.554, 4.29, 15.854], [1.367, 9.775, 15.266], [7.44, 10.149, 14.674], [10.85, 0.951, 18.17], [11.128, 1.301, 16.262], [8.54, 0.995, 14.924], [4.545, 6.933, 12.83], [7.537, 2.294, 17.267], [4.433, 9.849, 15.759]]}, "run_times": ["melt and quench of 2 cells with the learned potential PET-MAD, 64 runs (164 atoms): 3,528 to 5,524 s each on 4 vCPUs (AMD EPYC).", "r²SCAN relaxation, 128 runs (164 atoms): 132 to 892 s each on 16 vCPUs (AMD EPYC, Intel Xeon).", "HSE06 single point, 4 runs (164 atoms): 434 to 742 s each on 16 vCPUs (AMD EPYC, Intel Xeon)."]}